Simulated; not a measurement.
{"formula": "Rh6Zn5As", "space_group": "Immm", "property": "Bader charges", "method": {"name": "r²SCAN, with Bader's analysis of the density", "program": "our DFT code", "known_error": "In our tests on over 100 crystals, our DFT code's and VASP's mean charges of an element differed by 0.01 e in the median, and by about 0.3 e at most, in perchlorates, where our DFT code's match a calculation with all the electrons."}, "notes": ["Sites are numbered by element in the order of the structure's list, and are given only where an element's atoms differ by 0.05 e or more.", "A Bader charge is not an oxidation state: in a salt it's usually smaller, and in an alloy it also counts how the atoms share the space.", "Our own script averages the atoms' charges, and gives any maximum of the density on a bond between two like atoms of a non-metal or metalloid to those atoms.", "Electrons between the atoms, as in an electride, count as an atom's unless the density has a maximum there."], "values": {"mean_charges_e": {"Rh": -0.43, "Zn": 0.49, "As": 0.17}, "charges_of_unlike_sites_e": {"Rh1": -0.37, "Rh2": -0.46}, "mean_basin_volumes_Å3": {"Rh": 15.8, "Zn": 10.5, "As": 13.0}}, "structure": {"cell": {"a": 4.223, "b": 6.005, "c": 12.654}, "sites": [["Rh", "4g", 0, 0.2628, 0], ["Rh", "8l", 0, 0.2422, 0.3392], ["Zn", "2b", 0, 0.5, 0.5], ["Zn", "4i", 0, 0, 0.1656], ["Zn", "4j", 0.5, 0, 0.3213], ["As", "2c", 0.5, 0.5, 0]], "relaxed_in": "r²SCAN", "starting_structure": "a calculated one from the Alexandria database"}, "ground_state": {"method": "r²SCAN", "program": "our DFT code", "energy_above_hull_meV_per_atom": 0, "magnetic_order": "none"}, "run_times": {"this_property": ["Our DFT code, r²SCAN single point with Bader charges (12 atoms, 540 k-points): 46 s on 4 vCPUs (AMD EPYC)."]}}